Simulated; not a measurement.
{"formula": "CuInS2", "space_group": "I-42d", "property": "relaxed structure and ground state", "method": {"name": "r²SCAN+rVV10", "program": "dft", "in_general": "The crystal is relaxed with density functional theory in a plane-wave PAW code, using r²SCAN+rVV10, with spin. That is r²SCAN, a meta-GGA functional, with the nonlocal rVV10 term for dispersion forces. DFT starts from a learned potential's guess (PET-MAD or PET-OMat) where that lies near the starting structure, and from the starting structure too where the guess goes far. A few collinear magnetic orders are tried wherever a moment survives, and the relaxation keeps the starting symmetry unless such an order lowers it. All this is at 0 K, for perfectly ordered crystals, without zero-point energy, spin–orbit coupling or a Hubbard U."}, "values": {"volume_Å3_per_atom": 20.94, "density_g_per_cm3": 4.81, "formation_energy_eV_per_atom": -0.633, "cohesive_energy_eV_per_atom": 3.87, "band_gap_eV": 0.37, "least_direct_gap_eV": 0.37, "magnetic_order": "none"}, "structure": {"cell": {"a": 5.495, "c": 11.094}, "sites": [["Cu", "4a", 0, 0, 0], ["In", "4b", 0, 0, 0.5], ["S", "8d", 0.2209, 0.25, 0.125]], "relaxed_in": "r²SCAN+rVV10", "starting_structure": "a measured one from the Crystallography Open Database", "before_relaxation": {"space_group": "I-42d", "cell": {"a": 5.523, "c": 11.12}, "sites": [["Cu", "4a", 0, 0, 0], ["In", "4b", 0, 0, 0.5], ["S", "8d", 0.214, 0.25, 0.125]]}}, "measured": ["Measured at an unlisted temperature: a = 5.523 Å and c = 11.120 Å (Brandt et al., Solid State Communications, 1973; COD 9009929). The relaxed volume is 1.2% smaller. In the measured cell, the relaxed fractional coordinates put every atom within 0.04 Å of its measured place."], "notes_on_the_results": {"notes": ["Relaxed CuInS₂: space group I-42d, 8 atoms in the primitive cell, 20.94 Å³ per atom, 4.81 g/cm³", "Neighbours: Cu has 4 S at 2.30 Å [CuS₄ tetrahedron]. In has 4 S at 2.48 Å [InS₄ tetrahedron]. S has 2 Cu at 2.30 Å and 2 In at 2.48 Å. The shortest Cu–In distance is 3.89 Å, Cu–Cu 3.90 Å and In–In 3.90 Å.", "Formation energy: −0.633 eV per atom, from fcc Cu (space group Fm-3m), fcc In (space group Fm-3m) and orthorhombic S₈ (space group Fddd).", "Magnetism: no moments survive from a start with parallel spins.", "Band gap (r²SCAN+rVV10): 0.37 eV, direct, at Γ."]}, "run_times": {"this_calculation": ["r²SCAN+rVV10 single point, 5 runs (8 atoms): from 6 s (75 k-points, light settings) to 32 s (75 k-points, spin-polarised) on 4 vCPUs, summing to 72 s.", "r²SCAN+rVV10 relaxation (8 atoms, 147 k-points, 4 steps): 44 s on 4 vCPUs (AMD EPYC).", "r²SCAN+rVV10 single point with band energies, 2 runs (8 atoms, 147 k-points): 17 s (bands at 3 k-points) and 24 s (bands at 90 k-points) on 4 vCPUs.", "Together these used 10 vCPU-minutes."]}}